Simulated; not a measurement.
{"formula": "K2LiBi", "space_group": "Cmcm", "property": "refractive index and optical absorption", "method": {"name": "r²SCAN with spin–orbit coupling, by independent particles, with the shift that would give HSE06's gap without the coupling, and without excitons, local fields or phonons", "program": "dft", "known_error": "In our tests it missed 15 measured gaps of compounds of Tl, Pb or Bi by 0.4 eV on average, mostly too low, and eight refractive indices were 4% too high."}, "notes": ["Each transition is smeared by 0.1 eV, which limits how well an onset is placed.", "The remaining notes are on the crystal's structure and ground state.", "The ground state's two gaps alone don't show whether spin–orbit coupling has inverted the bands.", "Without spin–orbit coupling, the gap in r²SCAN+rVV10 of a compound of Pb, Bi or Po can be far wider than the real one, as it is in PbTe and Bi₂Te₃.", "With spin–orbit coupling a gap in r²SCAN+rVV10 is usually too narrow, unless the bands are inverted, so it needn't be nearer the real one than the gap without."], "structure": {"cell": {"a": 10.623, "b": 8.719, "c": 6.327}, "sites": [["K", "8g", 0.1689, 0.3654, 0.25], ["Li", "4a", 0, 0, 0], ["Bi", "4c", 0, 0.744, 0.25]], "relaxed_in": "r²SCAN+rVV10", "starting_structure": "a calculated one from the Alexandria database"}, "values": {"refractive_index_at_long_wavelengths": 2.82, "electronic_permittivity": 7.96, "refractive_index_at_589_nm": 3.35, "refractive_index_at_589_nm_by_polarisation": {"along a": 3.07, "along b": 3.8, "along c": 3.15}, "birefringence_at_long_wavelengths": 0.112, "birefringence_at_589_nm": 0.723, "abbe_number": null, "onset_of_direct_absorption_at_1_per_μm_eV": 0.75, "onset_above_band_gap_eV": 0.16, "onset_of_direct_absorption_at_10_per_μm_eV": 1.74, "direct_absorption_at_589_nm_per_μm": 32, "efficiency_of_an_ideal_solar_cell_0.5_μm_thick_by_direct_absorption_percent": 17.1}, "ground_state": {"method": "r²SCAN+rVV10", "program": "dft", "energy_above_hull_meV_per_atom": 5, "magnetic_order": "none"}, "notes_on_the_results": {"notes": ["Every transition is moved up by 0.04 eV, which without the coupling would make the least direct gap 1.02 eV, as in HSE06. The coupling narrows r²SCAN's least direct gap by 0.39 eV, to 0.59 eV, which the shift makes 0.63 eV. It narrows r²SCAN's band gap by 0.27 eV, and the same change turns the 0.86 eV in HSE06 into 0.59 eV.", "The polarisations' onsets lie close together: their spread, from where one reaches 1 per μm to where all do, is 0.03 eV.", "Up to 8 eV, the mean ε₂, smoothed by 0.1 eV, has a peak of 11 at 2.7 eV.", "Light of 589 nm lies above the direct gap, so the index there is the real part of a complex one, which we haven't tested and which can change fast with the wavelength. The mean index doesn't rise from 656 nm to 486, where it is 3.66 and 2.95, so it has no Abbe number.", "Sunlight (AM1.5G) offers 62.5 mA/cm² above the band gap of 0.59 eV, of which a film 500 nm thick on a mirror, with no reflection at its front, absorbs 57.2. With only the radiative loss of a perfect absorber with that gap, a film's efficiency would be 17.1%.", "Without the coupling, by the same functional and shift, absorption would reach 1 per μm at 1.11 eV, which is 0.25 eV above its band gap of 0.86 eV; at 589 nm the absorption would be 11 per μm and the index 3.70; a film's efficiency would be 23.1%."]}, "run_times": {"this_property": ["r²SCAN single point, 2 runs (8 atoms): 7 s (36 k-points) and 12 s (144 k-points) on 4 vCPUs (Intel Xeon).", "r²SCAN single point with band energies (8 atoms, 105 k-points, bands at 96 k-points): 12 s on 16 vCPUs (Intel Xeon).", "r²SCAN single point with band energies (8 atoms, 105 k-points, bands at 8 k-points): 12 s on 4 vCPUs (Intel Xeon).", "HSE06 single point with band energies (8 atoms, 54 k-points, bands at 5 k-points): 21 s on 16 vCPUs (Intel Xeon).", "r²SCAN+SOC single point with band energies (8 atoms, 54 k-points, with a search for the band edges over many further k-points): 9 s on 16 vCPUs (Intel Xeon).", "r²SCAN+SOC ground state and band symmetries (8 atoms, 4×4×4 k-mesh): 30 s on 16 vCPUs (Intel Xeon).", "r²SCAN+SOC single point with independent-particle optics (8 atoms, 90 k-points, 2,430-point k-mesh for the optics, 172 bands): 6.3 min on 16 vCPUs (Intel Xeon).", "r²SCAN single point with independent-particle optics (8 atoms, 90 k-points, 2,430-point k-mesh for the optics, 86 bands): 39 s on 16 vCPUs (Intel Xeon).", "r²SCAN single point with independent-particle optics (8 atoms, 120 k-points, 60-point k-mesh for the optics, 86 bands, k·p interpolation between the k-points): 35 s on 4 vCPUs (Intel Xeon).", "Together these used 2.2 vCPU-hours."]}}